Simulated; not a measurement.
{"formula": "LaY3B24", "space_group": "Pmmm", "property": "electric field gradients and quadrupole couplings", "method": {"name": "r²SCAN", "program": "dft", "known_error": "In our tests on 74 crystals, 83 quadrupole couplings of various elements lay typically 10% from the measured ones, and within 25% four times in five, though small ones can be far off."}, "notes": ["The gradients are for atoms at rest. Vzz is the tensor's principal value of largest size. A coupling is the size of eQVzz/h, for the isotope's tabulated quadrupole moment Q (Stone, IAEA, INDC(NDS)-0833, 2021). A site's number counts its element's sites in the structure's order."], "caution": "Some of these results are doubtful; see the notes after them.", "values": {"sites": {"La": {"Vzz_1e21_V_per_m2": null}, "Y1": {"Vzz_1e21_V_per_m2": -0.87, "asymmetry": 0.71}, "Y2": {"Vzz_1e21_V_per_m2": null}, "B1": {"Vzz_1e21_V_per_m2": -1.09, "asymmetry": 0.21, "Vzz_axis": "along a (towards a neighbouring B)", "isotope": "11B", "quadrupole_coupling_size_MHz": 1.07, "highest_NQR_line_MHz": 0.541}, "B2": {"Vzz_1e21_V_per_m2": -1.2, "asymmetry": 0.03, "Vzz_axis": "along a (towards a neighbouring B)", "isotope": "11B", "quadrupole_coupling_size_MHz": 1.18, "highest_NQR_line_MHz": 0.591}, "B3": {"Vzz_1e21_V_per_m2": -1.22, "asymmetry": 0.0, "Vzz_axis": "towards a neighbouring B", "isotope": "11B", "quadrupole_coupling_size_MHz": 1.2, "highest_NQR_line_MHz": 0.6}, "B4": {"Vzz_1e21_V_per_m2": -1.07, "asymmetry": 0.0, "Vzz_axis": "towards a neighbouring B", "isotope": "11B", "quadrupole_coupling_size_MHz": 1.05, "highest_NQR_line_MHz": 0.524}, "B5": {"Vzz_1e21_V_per_m2": -1.22, "asymmetry": 0.02, "Vzz_axis": "towards a neighbouring B", "isotope": "11B", "quadrupole_coupling_size_MHz": 1.19, "highest_NQR_line_MHz": 0.597}, "B6": {"Vzz_1e21_V_per_m2": -1.07, "asymmetry": 0.03, "Vzz_axis": "towards a neighbouring B", "isotope": "11B", "quadrupole_coupling_size_MHz": 1.05, "highest_NQR_line_MHz": 0.524}, "B7": {"Vzz_1e21_V_per_m2": -1.15, "asymmetry": 0.12, "Vzz_axis": "along a (towards a neighbouring B)", "isotope": "11B", "quadrupole_coupling_size_MHz": 1.13, "highest_NQR_line_MHz": 0.568}}}, "structure": {"cell": {"a": 4.105, "b": 5.817, "c": 11.592}, "sites": [["La", "1a", 0, 0, 0], ["Y", "1c", 0, 0, 0.5], ["Y", "2r", 0, 0.5, 0.2468], ["B", "2k", 0.1991, 0.5, 0], ["B", "2l", 0.199, 0.5, 0.5], ["B", "4v", 0.5, 0.1497, 0.327], ["B", "4v", 0.5, 0.1508, 0.1765], ["B", "4v", 0.5, 0.3504, 0.425], ["B", "4v", 0.5, 0.3496, 0.0758], ["B", "4w", 0.199, 0, 0.2522]], "relaxed_in": "r²SCAN", "starting_structure": "a guess, made by putting other elements into another crystal's structure, and relaxing or resizing it with learned potentials"}, "ground_state": {"method": "r²SCAN", "program": "dft", "energy_above_hull_meV_per_atom": 11, "magnetic_order": "none"}, "notes_on_the_results": {"notes": ["In 10²¹ V/m², Vzz comes out as −0.82 (asymmetry 0.67) at La and −0.27 (asymmetry 0.18) at Y2. That isn't given as a value, since it changes much with the k-points.", "By Löwdin's projections, B2's p orbital along the axis of Vzz holds 0.93 electrons, and the two across it 0.80 each on average; B3's p orbital along the axis of Vzz holds 0.94 electrons, and the two across it 0.80 each on average; B5's p orbital along the axis of Vzz holds 0.93 electrons, and the two across it 0.80 each on average. These counts move charge from anions to cations, so they compare only between sites with like neighbours, and to about 0.03 electron. In our tests an imbalance of under 0.2 electron followed the gradient poorly.", "At Y1, a coarser mesh of k-points may change the gradient by up to a quarter, or by 0.04 × 10²¹ V/m² where it is small."]}, "run_times": {"this_property": ["r²SCAN single point with electric field gradients, 2 runs (28 atoms): 7 s (180 k-points) and 12 s (378 k-points) on 16 vCPUs (AMD EPYC).", "r²SCAN single point (28 atoms, 324 k-points): 12 s on 16 vCPUs (AMD EPYC).", "Together these used 8.3 vCPU-minutes."]}}